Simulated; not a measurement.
{"step": "MoOI3* → MoOI2* + I*", "face": "Mo₃Si(110)", "about": "Part of a network of reactions for the thermal atomic layer deposition of Mo3Si on itself. The slab was cut from the crystal at rev-vdW-DF2's lattice (a = 4.891 Å), and is 6.7 Å thick, with its lowest 44% of atoms held and Si outermost. In rev-vdW-DF2 it had the lowest surface energy of 15 endings of 5 low-index faces that aren't polar, each in its smallest cell, at chemical potentials midway between those of the film's equilibria with its two neighbouring solids. In rev-vdW-DF2's tests of this slab with Cl, CO and an adatom, a finer k-mesh than the energies' moved an energy of adsorption by up to 0.008 eV (0.5%), a wider cell (where the site was the same) by 0.005 eV (0.3%), and more held layers by 0.05 eV (3.1%), where the percentages are of those energies' mean size.", "method": "Plane-wave PAW DFT in our DFT code. rev-vdW-DF2 made the structures and vibrations, from starts that learned potentials proposed, and r²SCAN+rVV10, optB88-vdW and RPBE are single points on those structures. optB88-vdW is close kin to rev-vdW-DF2, so their agreement shows little, and RPBE has no dispersion, so it binds large fragments too weakly. A star marks what is adsorbed. Each fragment is alone in its cell on a clean face, where a film that grows is crowded and rough. Energies are electronic, with no zero-point energy unless they say so. The slab is Mo48Si24, with its lowest 32 atoms held, in a cell of 1.35 nm² by 22.5 Å, with a dipole correction. Its k-mesh is 2×2 shifted for structures and 3×3 shifted for energies, which are extrapolated from a Gaussian smearing of 0.2 eV. Each energy had a search for lower electronic states. rev-vdW-DF2's also tested for a magnet, and the other methods have spin only where it found one. Wavenumbers are with the slab held still, so by the reduced mass the stretch of a bond to one of its atoms is too low, by up to about half where that atom is much the lighter. Reactants and products are each at their lowest found, and apart, from runs that aren't among those timed here. Atoms count as bonded within 1.22 times the sum of their covalent radii plus 0.1 Å, and hollows of different stacking aren't told apart.", "search": "The learned potential PET-MAD began 18 scans and 40 guesses with the bonds half made, and refined the lowest, which it also tried at 24 other places. Another learned potential climbed from 32 copies of the lowest tops. DFT tried 3 of the lowest paths, and a lower one may exist. Moves between sites and conformers are taken to be faster than the step. One calculator jumped between all these structures, which is the likely cause of any warning on its trajectory's energy.", "known_errors": ["Against 15 barriers of small molecules on Ru, Rh, Ir and NiAl, derived from measurements (three are those of functionals that match molecular beams, one of them RPBE), the mean absolute error was 0.41 eV (46% of the mean size) in rev-vdW-DF2, 0.50 (55%) in r²SCAN+rVV10, 0.35 (39%) in optB88-vdW and 0.16 (18%) in RPBE. On average rev-vdW-DF2 put the 7 from the gas 0.56 eV (77%) too low, the 5 splittings on the surface 0.29 eV (31%) too low and the 3 recombinations 0.28 eV (22%) too high. In rev-vdW-DF2, 29 differences between them of over 0.2 eV (0.87 on average) were 58% off, and 86% had the right sign. So rev-vdW-DF2 missed our pass mark (0.2 eV and 25%, with differences under 50% off and 85% right in sign). RPBE met it. Trends between faces are barely tested. No measured case had a halogen, a precursor or a large ligand, or was on Mo or a silicide.", "In all 26 whole reactions that were checked against tabulated enthalpies (of metal halides, carbonyls and RuO₄), all four methods put the way from the gaseous precursor to the film too far uphill, by a mean 1.6 to 1.9 eV a molecule (47% to 57% of the mean size). Their spread doesn't show this error, and how it's shared among the steps is unknown.", "A random 162 steps were searched again on PET-MAD alone, about three times as hard and from another seed. In rev-vdW-DF2 its top was over 0.1 eV lower (about 14% of a typical barrier) in 24, and that much higher in 11. Only 10 of the lower ones were converged saddles that lead to the products, and those were at most 0.5 eV lower.", "As a test of the program alone, VASP made r²SCAN+rVV10 single points on the same structures for 1099 steps of smaller fragments without spin. Its barriers differed from our DFT code's by a mean 0.004 eV (0.6% of their mean size), and by at most 0.03."], "outcome": "The top is a saddle that was converged on DFT's forces, with a negative curvature along its mode. DFT relaxations from its two sides gave the structures before and after it. Those could stop at 0.05 eV/Å, so either may be a shelf and no true minimum.", "top_above_the_reactants_eV": {"rev-vdW-DF2": 0.23, "r²SCAN+rVV10": 0.29, "optB88-vdW": 0.19, "RPBE": -0.07, "range": "0.36 eV, 185% of their mean size (0.10 eV without RPBE)"}, "reaction_energy_eV": {"rev-vdW-DF2": -0.27, "r²SCAN+rVV10": -0.24, "optB88-vdW": -0.24, "RPBE": -0.47, "range": "0.23 eV, 75% of their mean size (0.03 eV without RPBE)", "signs": "agree"}, "rates": {"about": "By transition-state theory, at kT/h over the highest in free energy of the top and the two sides, with no tunnelling, diffusion or count of equivalent paths. Where two fragments meet, a constant is per site, and is to be multiplied by both coverages. The adsorbate's atoms vibrate harmonically on a rigid slab, with imaginary modes and those under 50 cm⁻¹ raised to that, which understates the entropy of what is loosely bound.", "°C": [200, 300, 400], "forward": {"rev-vdW-DF2_zero_point_change_to_the_top_eV": -0.02, "rev-vdW-DF2_prefactor_over_the_top_at_300_°C_per_s": "3.0e+12", "log10_rate_constant_per_s": {"rev-vdW-DF2": [10.2, 10.6, 10.9], "r²SCAN+rVV10": [9.6, 10.1, 10.5], "optB88-vdW": [10.6, 10.9, 11.2], "RPBE": [13.0, 13.1, 13.1], "range": [3.4, 3.0, 2.6], "range_without_RPBE": [1.0, 0.8, 0.7]}}, "backward": {"rev-vdW-DF2_zero_point_change_to_the_top_eV": -0.01, "rev-vdW-DF2_prefactor_over_the_top_at_300_°C_per_s": "1.8e+12", "log10_rate_constant_per_s": {"rev-vdW-DF2": [7.0, 7.9, 8.6], "r²SCAN+rVV10": [6.7, 7.7, 8.4], "optB88-vdW": [7.7, 8.5, 9.1], "RPBE": [7.6, 8.6, 9.3], "range": [1.0, 0.9, 0.9], "range_without_RPBE": [1.0, 0.8, 0.7]}}}, "in_rev-vdW-DF2": {"apart": {"MoOI3*": "Mo to 4 Mo and 2 Si; I to 1 Mo and 1 Si; I to 1 Mo (×2); O to 2 Mo and 1 Si", "MoOI2*": "Mo to 3 Mo and 2 Si; I to 1 Mo and 1 Si; I to 1 Mo; O to 1 Mo and 1 Si", "I*": "I to 1 Mo and 1 Si"}, "along_the_path": {"before": {"eV_against_the_top_on_the_structures_mesh": -0.1, "parting_Mo1–I3_Å": 3.21, "bonded": "Mo to 3 Mo and 2 Si; I to 1 Mo; I to 1 Mo and 1 Si; O to 1 Mo and 1 Si"}, "top": {"eV_against_the_top_on_the_structures_mesh": 0.0, "parting_Mo1–I3_Å": 4.04, "bonded": "Mo to 3 Mo and 2 Si; I to 1 Mo (×2); O to 1 Mo and 1 Si"}, "after": {"eV_against_the_top_on_the_structures_mesh": -0.06, "parting_Mo1–I3_Å": 4.56, "bonded": "Mo to 3 Mo and 2 Si; I to 1 Mo; I to 1 Mo and 1 Si; O to 1 Mo and 1 Si"}}, "at_the_top": {"bonds_to_the_slab_Å": {"Mo1–Si(s)": [2.48, 2.51], "Mo1–Mo(s)": [2.77, 2.84, 3.29], "I2–Mo(s)": [2.86], "I3–Mo(s)": [2.87], "O5–Si(s)": [1.71], "O5–Mo(s)": [2.14]}, "own_bonds_Å": {"Mo1–I2": 2.85, "Mo1–I4": 2.71, "Mo1–O5": 2.11}, "bader_charge_e": -1.62, "bader_charges_e": {"Mo1": 0.76, "I2": -0.31, "I3": -0.37, "I4": -0.35, "O5": -1.36}, "work_function_eV": {"clean": 4.7, "with_it": 5.4}, "d_band_centre_of_the_bonded_atoms_when_clean_eV": -0.33, "largest_move_of_a_slab_atom_Å": 0.16, "wavenumbers_cm-1": "31i 22 35 45 50 75 96 107 113 138 187 214 249 365 566", "structure_Å": "Mo1 0.00 0.00 1.13; I2 0.41 -2.60 2.22; I3 -3.88 0.15 2.26; I4 0.92 0.81 3.54; O5 -0.66 2.00 1.04; Mo(s) 0.31 -0.70 -1.61; Mo(s) -1.71 0.69 -1.59; Mo(s) 0.74 2.06 -0.57; Si(s) 2.27 0.02 0.12; Si(s) -1.79 -1.39 0.06; Mo(s) -0.09 -3.35 -0.49; Mo(s) -4.14 -0.53 -0.52; Si(s) -1.74 2.90 0.07"}}, "notes": ["In RPBE the top lies below the reactants or the products, so the barrier is only the rise to the higher of those."], "run_times": ["a search for a fragment's poses with the learned potential PET-MAD (77 atoms): 484 s on 16 vCPUs (AMD EPYC).", "a search for a step's saddles with the learned potential PET-MAD (77 atoms): 413 s on 16 vCPUs (AMD EPYC).", "rev-vdW-DF2 search for a saddle and its ends in our DFT code, with the learned potential PET-MAD choosing the steps, 2 runs (77 atoms): 374 to 463 s each on 16 vCPUs (AMD EPYC).", "rev-vdW-DF2 relaxation of a slab in our DFT code (72 atoms): 31 s on 16 vCPUs (AMD EPYC).", "rev-vdW-DF2 single point on a slab in our DFT code, with a search for lower electronic states, 3 runs (72 to 77 atoms): 19 to 605 s each on 16 vCPUs (AMD EPYC, Intel Xeon).", "r²SCAN+rVV10 single point on a slab in our DFT code, with a search for lower electronic states, 2 runs (72 to 77 atoms): 95 to 161 s each on 16 vCPUs (AMD EPYC).", "optB88-vdW single point on a slab in our DFT code, with a search for lower electronic states, 2 runs (72 to 77 atoms): 30 to 45 s each on 16 vCPUs (AMD EPYC).", "RPBE single point on a slab in our DFT code, with a search for lower electronic states, 2 runs (72 to 77 atoms): 39 to 45 s each on 16 vCPUs (AMD EPYC).", "searches for saddles and their ends with a learned potential, and not DFT (77 atoms): 27 s on one shared H100.", "rev-vdW-DF2 force constants of an adsorbate by finite differences in our DFT code (77 atoms): 343 s on 16 vCPUs (AMD EPYC)."]}